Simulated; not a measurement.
{"formula": "Ca2Ir2Si", "space_group": "C2/c", "property": "relaxed structure and formation energy", "method": {"name": "r²SCAN", "program": "our DFT code", "known_error": "On alloys and other crystals with few anions or none in our tests, it missed measured formation enthalpies by 0.05 eV per atom and volumes by 1.5% on average."}, "notes": ["A learned potential took the relaxation's first steps, and DFT finished it. No distortion of lower symmetry was looked for, except any that an order of spins or orbitals brings, so the crystal may be unstable against one.", "The values with spin–orbit coupling rest on a further run, with no atom moved. All the others leave it out. In our tests on six compounds, our DFT code and VASP differed by 0.01 eV per atom on average in the coupling's effect on the formation energy.", "The hull is built from a list of measured and predicted phases of these elements, in the same method. Most of those were relaxed by a learned potential and then loosely by DFT, which in a few left the potential's cell as it was.", "In our tests the cohesive energies of 22 transition metals missed by 0.4 eV per atom on average, and a compound carries its elements' errors in proportion.", "The states at the Fermi level are averaged over about 0.1 eV.", "The formation energy is relative to fcc Ca, fcc Ir and diamond Si.", "Our list of phases has no other structure of this formula, so none was compared."], "values": {"formation_energy_eV_per_atom": -0.807, "energy_above_hull_meV_per_atom": 0, "cohesive_energy_eV_per_atom": 5.42, "band_gap_eV": 0.0, "states_at_fermi_level_per_eV_per_atom": 0.23, "unenhanced_sommerfeld_coefficient_mJ_per_K2_per_mol_of_atoms": 0.53, "density_g_per_cm3": 8.11, "volume_Å3_per_atom": 20.18, "magnetic_order": "none", "formation_energy_with_spin_orbit_eV_per_atom": -0.79, "band_gap_with_spin_orbit_eV": 0.0, "states_at_fermi_level_with_spin_orbit_per_eV_per_atom": 0.22, "dimensions_of_bonding": 3, "is_polar": false, "nearest_neighbours_Å": {"Ir–Si": 2.39, "Ca–Ir": 2.99}, "neighbours": {"Ca": "6 Ir at 2.99 to 3.12 Å, 4 Si at 3.07 to 3.73 Å and 5 Ca at 3.40 to 3.74 Å", "Ir": "2 Si at 2.39 and 2.41 Å, 2 Ir at 2.62 and 3.04 Å and 6 Ca at 2.99 to 3.12 Å", "Si": "4 Ir (2 at 2.39 and 2 at 2.41 Å), 8 Ca at 3.07 to 3.73 Å and 2 Si at 3.72 Å"}, "lowest_mixture_of_other_formulas": [{"formula": "Ca3Ir2Si2", "space_group": "Pbcm", "share_of_atoms": 0.7, "formation_energy_eV_per_atom": -0.819, "structure_is_from": "Alexandria"}, {"formula": "CaIr2", "space_group": "P6_3/mmc", "share_of_atoms": 0.3, "formation_energy_eV_per_atom": -0.545, "structure_is_by_analogy": true}], "energy_above_that_mixture_meV_per_atom": -70}, "measured": ["Measured at an unlisted temperature: a = 9.657 Å, b = 5.825 Å, c = 7.302 Å and β = 100.21° (Schoolaert and Jung, Zeitschrift für anorganische und allgemeine Chemie 628, 1806, 2002; COD 1532211). The relaxed volume is 0.2% smaller. In the measured cell, the relaxed fractional coordinates put every atom within 0.02 Å of its measured place.", "Measured: volume 20.21 Å³/atom (diffraction)."], "structure": {"cell": {"a": 9.676, "b": 5.82, "c": 7.287, "beta": 100.45}, "sites": [["Ca", "8f", 0.146, 0.1313, 0.1388], ["Ir", "8f", 0.1324, 0.3571, 0.51], ["Si", "4e", 0, 0.5647, 0.25]], "relaxed_in": "r²SCAN", "before_relaxation": {"source": "a measured one from the Crystallography Open Database", "space_group": "C2/c", "cell": {"a": 9.657, "b": 5.825, "c": 7.302, "beta": 100.21}, "sites": [["Ca", "8f", 0.1464, 0.129, 0.1404], ["Ir", "8f", 0.1317, 0.3589, 0.5099], ["Si", "4e", 0, 0.5665, 0.25]]}}, "notes_on_the_results": {"notes": ["The relaxed crystal is itself among the listed phases, one from the Materials Project, and the Materials Project or the COD lists a sample in its space group.", "No lower state came from starting with parallel spins.", "Its electrons could fill whole bands, but these overlap the next by at least 0.74 eV."]}, "run_times": {"relaxation_and_ground_state": ["Our DFT code, r²SCAN single point, 2 runs (10 atoms): 16 s (192 k-points, light settings) and 29 s (48 k-points, spin-polarised) on 4 vCPUs (AMD EPYC).", "Our DFT code, r²SCAN single point, 3 runs (10 atoms): from 6 s to 25 s (both of those: 192 k-points, spin-polarised, light settings) on 16 vCPUs, summing to 38 s.", "Our DFT code, r²SCAN relaxation (10 atoms, 192 k-points, 9 steps): 34 s on 16 vCPUs (AMD EPYC).", "Our DFT code, r²SCAN single point with band energies, 4 runs (10 atoms, 240 k-points): from 9 s (bands at 37 k-points) to 34 s (bands at 1,055 k-points) on 16 vCPUs, summing to 67 s.", "Our DFT code, r²SCAN single point with density of states (10 atoms, 90 k-points, 720-point k-mesh for the density of states): 7 s on 16 vCPUs (AMD EPYC).", "Our DFT code, r²SCAN+SOC single point with density of states (10 atoms, 90 k-points, 720-point k-mesh for the density of states): 79 s on 16 vCPUs (AMD EPYC).", "Together these used 63 vCPU-minutes."]}}